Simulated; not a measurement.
{"material": "amorphous Si₀.₆La₀.₄O₁.₈ on InGaAs₂", "family": "amorphous insulators on silicon, germanium and other cubic channels", "design": {"channel": "InGaAs2", "host": "Si", "guest": "La", "share": 0.4, "nitrogen": 0}, "what": "one cell of amorphous Si₀.₆La₀.₄O₁.₈", "formula": "La16O72Si24", "method": "Quenched from the melt with the learned potential PET-MAD, which also gave the vibrations, and relaxed with its cell in r²SCAN (our DFT code). The gap with vibrations is from one snapshot, so its difference from the gap at rest is noisy. A gap is at Γ. It passes over one filled level for every 20 anions, and up to as many empty ones that are spread over fewer than ten atoms. The optical permittivity is from r²SCAN in VASP.", "check_against_measurements": {"summary": "This method failed its check, against internal photoemission from one group on 12 channels and photoemission from seven groups on silicon. Between channels, a change in the insulator's conduction edge over the channel's valence edge was 0.68 eV off (root mean square), where 0.5 was allowed and predicting no change gives 0.70. A change of insulator was 0.69 eV off for electrons, against 0.64, and 0.87 for holes, against 0.92. Without silica, both were about twice as far off as predicting no change. Against internal photoemission, the conduction edges of insulators other than silica lay 0.5 eV too low on silicon, on average, and 0.5 eV too high on germanium. Barriers for holes were 0.7 eV too high on average, and Al₂O₃'s and HfO₂'s on silicon 0.9 to 2.3 eV too high. Nine of the alloy channels weren't compared, SiGe among them. The channel's gap, which the barrier for electrons subtracts, is unchecked, as are the density, the permittivity and the bonds.", "properties": {}}, "caveats": ["By our own rule, a cell is partly crystallised if its cations' strongest Bragg peak is over half a perfect crystal's. Glassy ones have 0.15 to 0.4 of it, and some lie between.", "The hybrid's gaps of these glasses can miss those of real films by about 2 eV either way. Silica's is 9.9 eV against a measured 8.9 (Afanas'ev and Stesmans, 2000)."], "quench_ps": 13.8, "partly_crystallised": false, "density_g_cm3": 4.139, "optical_permittivity_zz": 2.949, "gap_ev": {"r2scan": 4.803, "hse06": 5.805, "dielectric_dependent_pbe0": 7.414, "dielectric_dependent_pbe0_with_vibrations": 7.343}, "cations": {"La": {"anions_around": 7.25, "median_bond_angstrom": 2.531}, "Si": {"anions_around": 4.0, "median_bond_angstrom": 1.627}}, "largest_force_left_ev_angstrom": 0.058, "structure_from_learned_potential": {"lattice_angstrom": [[11.751, 0.0, 0.0], [0.0, 11.751, 0.0], [0.0, 0.0, 11.751]], "sites_fractional": [["O", 0.5329, 0.5138, 0.7283], ["O", 0.975, 0.3365, 0.8285], ["O", 0.5604, 0.3935, 0.3628], ["Si", 0.6587, 0.4452, 0.4469], ["O", 0.3351, 0.3345, 0.0098], ["Si", 0.1194, 0.2023, 0.1643], ["Si", 0.3447, 0.6531, 0.5254], ["O", 0.0607, 0.6823, 0.3331], ["Si", 0.9642, 0.7386, 0.0111], ["O", 0.5823, 0.0559, 0.7004], ["O", 0.3796, 0.6696, 0.6612], ["O", 0.7676, 0.4912, 0.7001], ["O", 0.6378, 0.3445, 0.812], ["O", 0.8137, 0.1693, 0.7736], ["O", 0.6419, 0.5814, 0.4756], ["Si", 0.171, 0.7405, 0.3901], ["La", 0.1786, 0.0568, 0.7704], ["Si", 0.9179, 0.2191, 0.8596], ["O", 0.6512, 0.5986, 0.9404], ["Si", 0.2122, 0.3253, 0.9505], ["O", 0.2771, 0.7228, 0.3038], ["La", 0.6611, 0.17, 0.921], ["La", 0.4115, 0.3457, 0.4968], ["Si", 0.3947, 0.7958, 0.332], ["O", 0.081, 0.1907, 0.6522], ["O", 0.6592, 0.7541, 0.6383], ["O", 0.2495, 0.167, 0.1939], ["O", 0.3131, 0.4577, 0.6807], ["La", 0.6962, 0.2961, 0.2413], ["O", 0.1164, 0.2733, 0.0432], ["O", 0.3632, 0.0263, 0.6978], ["O", 0.526, 0.776, 0.0535], ["La", 0.1277, 0.3827, 0.7022], ["O", 0.4421, 0.1602, 0.3825], ["O", 0.7731, 0.4067, 0.3857], ["O", 0.3675, 0.9253, 0.309], ["Si", 0.8507, 0.0321, 0.7928], ["O", 0.1314, 0.5239, 0.1658], ["La", 0.5156, 0.439, 0.9595], ["O", 0.1594, 0.4489, 0.9199], ["O", 0.147, 0.8755, 0.4106], ["La", 0.7387, 0.7813, 0.8364], ["O", 0.8372, 0.9347, 0.7012], ["O", 0.8783, 0.6733, 0.762], ["O", 0.3744, 0.5705, 0.8705], ["Si", 0.7099, 0.6922, 0.524], ["Si", 0.1042, 0.3372, 0.3825], ["La", 0.2565, 0.6103, 0.0392], ["La", 0.9178, 0.0046, 0.064], ["O", 0.5812, 0.9875, 0.0305], ["O", 0.7776, 0.9915, 0.9029], ["O", 0.9496, 0.8317, 0.9096], ["Si", 0.0054, 0.1705, 0.5394], ["O", 0.5591, 0.2681, 0.0694], ["Si", 0.6588, 0.0011, 0.1521], ["Si", 0.8726, 0.5743, 0.6652], ["O", 0.2115, 0.2453, 0.8398], ["O", 0.4562, 0.5723, 0.1102], ["O", 0.0526, 0.643, 0.9675], ["O", 0.9244, 0.5544, 0.2241], ["O", 0.9765, 0.0822, 0.8466], ["O", 0.5474, 0.8521, 0.8446], ["O", 0.871, 0.2246, 0.9871], ["O", 0.2071, 0.687, 0.5141], ["Si", 0.5348, 0.6766, 0.1491], ["La", 0.2653, 0.0752, 0.3685], ["O", 0.9702, 0.8095, 0.1283], ["O", 0.8421, 0.6647, 0.0201], ["O", 0.7662, 0.4513, 0.0712], ["O", 0.7454, 0.8979, 0.1745], ["O", 0.224, 0.7981, 0.0571], ["Si", 0.7324, 0.5818, 0.0485], ["O", 0.7209, 0.788, 0.4272], ["La", 0.3985, 0.1442, 0.0573], ["O", 0.6745, 0.141, 0.3824], ["Si", 0.5521, 0.0773, 0.373], ["O", 0.0035, 0.5341, 0.6626], ["O", 0.4627, 0.1499, 0.8655], ["Si", 0.3969, 0.5497, 0.7372], ["O", 0.9257, 0.897, 0.4335], ["O", 0.5538, 0.0311, 0.2375], ["O", 0.071, 0.2975, 0.2539], ["O", 0.0901, 0.474, 0.3814], ["Si", 0.2423, 0.8969, 0.967], ["O", 0.6707, 0.6402, 0.1625], ["O", 0.3805, 0.9328, 0.9753], ["La", 0.8468, 0.7484, 0.2809], ["O", 0.0778, 0.0685, 0.4686], ["Si", 0.6432, 0.4285, 0.704], ["O", 0.8394, 0.6411, 0.5473], ["O", 0.1886, 0.0231, 0.9762], ["O", 0.499, 0.7367, 0.2672], ["O", 0.8815, 0.1235, 0.5534], ["O", 0.0385, 0.095, 0.1766], ["Si", 0.4632, 0.1243, 0.7267], ["La", 0.7545, 0.9879, 0.5162], ["Si", 0.0439, 0.9317, 0.4908], ["La", 0.9769, 0.4474, 0.0298], ["O", 0.0088, 0.2904, 0.4709], ["La", 0.4897, 0.8802, 0.6423], ["O", 0.4096, 0.7683, 0.471], ["O", 0.7368, 0.1112, 0.1268], ["O", 0.2245, 0.2864, 0.4242], ["O", 0.3779, 0.5391, 0.4669], ["O", 0.0719, 0.9025, 0.6229], ["Si", 0.0513, 0.5529, 0.2737], ["La", 0.0656, 0.7449, 0.7513], ["O", 0.433, 0.2334, 0.6522], ["O", 0.6255, 0.3837, 0.5728], ["Si", 0.5077, 0.8821, 0.9708], ["O", 0.5503, 0.9762, 0.4671], ["O", 0.2095, 0.8527, 0.8376]]}, "structure_after_r2scan": {"lattice_angstrom": [[12.192, -0.046, -0.218], [-0.046, 11.584, -0.124], [-0.218, -0.124, 11.506]], "sites_fractional": [["O", 0.5217, 0.5063, 0.7295], ["O", 0.9775, 0.3333, 0.8333], ["O", 0.5566, 0.3933, 0.3545], ["Si", 0.6484, 0.4498, 0.4452], ["O", 0.332, 0.338, 0.0163], ["Si", 0.1279, 0.198, 0.1577], ["Si", 0.3481, 0.6557, 0.5251], ["O", 0.0686, 0.6807, 0.3326], ["Si", 0.9577, 0.7385, 0.0197], ["O", 0.5718, 0.0678, 0.7212], ["O", 0.3868, 0.6735, 0.6633], ["O", 0.7544, 0.4965, 0.7029], ["O", 0.6367, 0.3436, 0.8122], ["O", 0.8176, 0.1654, 0.7731], ["O", 0.6279, 0.587, 0.4768], ["Si", 0.1786, 0.741, 0.3867], ["La", 0.1795, 0.0599, 0.7697], ["Si", 0.9196, 0.2162, 0.8643], ["O", 0.6523, 0.5946, 0.939], ["Si", 0.2137, 0.3286, 0.95], ["O", 0.2784, 0.7221, 0.2984], ["La", 0.6591, 0.1666, 0.912], ["La", 0.4119, 0.3481, 0.4896], ["Si", 0.3948, 0.795, 0.3293], ["O", 0.0715, 0.1888, 0.6554], ["O", 0.6602, 0.7654, 0.6334], ["O", 0.2539, 0.1688, 0.195], ["O", 0.3026, 0.4649, 0.6746], ["La", 0.6959, 0.3011, 0.2371], ["O", 0.1214, 0.2709, 0.0369], ["O", 0.3597, 0.034, 0.6943], ["O", 0.5339, 0.7735, 0.0574], ["La", 0.1207, 0.3873, 0.6991], ["O", 0.4425, 0.1548, 0.381], ["O", 0.7625, 0.4198, 0.39], ["O", 0.3701, 0.9259, 0.3044], ["Si", 0.8537, 0.0273, 0.7937], ["O", 0.1351, 0.5196, 0.1662], ["La", 0.5072, 0.4328, 0.9565], ["O", 0.1605, 0.4534, 0.9206], ["O", 0.1519, 0.8773, 0.4083], ["La", 0.7336, 0.7753, 0.8401], ["O", 0.844, 0.9319, 0.6942], ["O", 0.8708, 0.6739, 0.7642], ["O", 0.3727, 0.5711, 0.8731], ["Si", 0.7046, 0.6957, 0.5199], ["Si", 0.1118, 0.3333, 0.3828], ["La", 0.2573, 0.6086, 0.0445], ["La", 0.9059, 0.0063, 0.0755], ["O", 0.5849, 0.9853, 0.0254], ["O", 0.7771, 0.9882, 0.8991], ["O", 0.9405, 0.8342, 0.9191], ["Si", 0.005, 0.1698, 0.5331], ["O", 0.5614, 0.2703, 0.0699], ["Si", 0.6587, 0.9993, 0.1531], ["Si", 0.8609, 0.5717, 0.6653], ["O", 0.2136, 0.2525, 0.8318], ["O", 0.4573, 0.5689, 0.1092], ["O", 0.0425, 0.6435, 0.9744], ["O", 0.9359, 0.5418, 0.2271], ["O", 0.9756, 0.0779, 0.8539], ["O", 0.5499, 0.8417, 0.8419], ["O", 0.8753, 0.225, 0.9935], ["O", 0.2158, 0.6882, 0.5124], ["Si", 0.5373, 0.6723, 0.1526], ["La", 0.2661, 0.0715, 0.3689], ["O", 0.9685, 0.8112, 0.1404], ["O", 0.8369, 0.6671, 0.0323], ["O", 0.771, 0.4487, 0.0741], ["O", 0.7455, 0.8985, 0.1799], ["O", 0.2342, 0.8023, 0.0596], ["Si", 0.7317, 0.5777, 0.0508], ["O", 0.7234, 0.7863, 0.4183], ["La", 0.402, 0.1435, 0.0637], ["O", 0.67, 0.1438, 0.3827], ["Si", 0.5524, 0.0771, 0.3736], ["O", 0.9862, 0.5291, 0.664], ["O", 0.4548, 0.1668, 0.8727], ["Si", 0.3919, 0.5507, 0.737], ["O", 0.9329, 0.8893, 0.4249], ["O", 0.5551, 0.0256, 0.2353], ["O", 0.0775, 0.292, 0.2505], ["O", 0.1041, 0.4725, 0.3858], ["Si", 0.2527, 0.8994, 0.9672], ["O", 0.6679, 0.6322, 0.1673], ["O", 0.3887, 0.9223, 0.9663], ["La", 0.8537, 0.7365, 0.2841], ["O", 0.077, 0.0685, 0.4627], ["Si", 0.6348, 0.4299, 0.7049], ["O", 0.8274, 0.6386, 0.545], ["O", 0.2202, 0.0348, 0.9769], ["O", 0.4972, 0.7337, 0.271], ["O", 0.8832, 0.1266, 0.5338], ["O", 0.0524, 0.0865, 0.1647], ["Si", 0.4539, 0.1354, 0.7321], ["La", 0.7617, 0.9846, 0.5024], ["Si", 0.0479, 0.9298, 0.4841], ["La", 0.9775, 0.4426, 0.031], ["O", 0.0173, 0.2933, 0.4697], ["La", 0.4939, 0.8876, 0.6439], ["O", 0.4081, 0.7735, 0.472], ["O", 0.7338, 0.1119, 0.1291], ["O", 0.226, 0.2803, 0.4301], ["O", 0.3805, 0.542, 0.4611], ["O", 0.0729, 0.9034, 0.6198], ["Si", 0.0606, 0.5479, 0.2756], ["La", 0.0465, 0.7549, 0.7569], ["O", 0.4318, 0.2441, 0.653], ["O", 0.6173, 0.3847, 0.5698], ["Si", 0.5116, 0.8753, 0.9691], ["O", 0.5586, 0.9772, 0.4709], ["O", 0.1992, 0.8561, 0.8398]]}, "run_times": ["r²SCAN and HSE06 on the channel's crystal in our DFT code (8 atoms): 279 s on 16 vCPUs (AMD EPYC).", "melt, quench and vibrations of the glass with PET-MAD, 6 runs (112 atoms): 1,949 to 2,708 s each on 4 vCPUs (AMD EPYC).", "r²SCAN relaxation of the glass in our DFT code, 6 runs (112 atoms): 209 to 543 s each on 16 vCPUs (AMD EPYC).", "levels of the glass in our DFT code, once with HSE06 and twice with dielectric-dependent PBE0, 6 runs (112 atoms): 307 to 638 s each on 16 vCPUs (AMD EPYC).", "melt and quench of the insulator on the channel with PET-MAD, 10 runs (240 atoms): 573 to 1,141 s each on 16 vCPUs (AMD EPYC, Intel Xeon).", "r²SCAN relaxation of the stack in our DFT code, 10 runs (240 atoms): 208 to 1,021 s each on 16 vCPUs (AMD EPYC, Intel Xeon)."]}